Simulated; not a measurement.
{"formula": "C8H12Br4Se", "space_group": "P-1", "property": "effective masses", "method": {"name": "r²SCAN+rVV10 without spin–orbit coupling or phonons, as the bare bands' conductivity masses, averaged over each edge's carriers at 300 K", "program": "The DFT code and BoltzTraP2 26.3.1"}, "notes": ["A carrier's mass is the harmonic mean over directions.", "The distance to the next band is the least at one k-point, among the states within 0.1 eV of the edge.", "A density-of-states mass gives the effective density of states at 300 K, and can lie under the conductivity mass where a band isn't parabolic.", "Coordinates of k are in the reciprocal axes of the conventional cell.", "The remaining notes are on the crystal's structure and ground state.", "In a crystal of molecules, the gap in r²SCAN+rVV10 was typically 35 to 45% narrower than by G₀W₀ in our tests."], "caution": "Some of these results are doubtful; see the notes after them.", "values": {"electron_mass_mₑ": 2.3, "electron_masses_by_direction_mₑ": {"at 13° from the normal to the ab plane": 0.96, "at 11° from b": 5.5, "at 3° from the normal to the bc plane": 14}, "electron_density_of_states_mass_mₑ": 3.0, "effective_density_of_conduction_states_at_300_K_per_cm3": 1.3e+20, "conduction_bottom_at": "zone-boundary point k = (0, 0.5, 0.5)", "distance_to_the_next_conduction_band_eV": 0.04, "hole_mass_mₑ": 11, "hole_masses_by_direction_mₑ": {"at 4° from the normal to the ab plane": 6.7, "at 13° from [110]": 14, "at 9° from [1−10]": 24}, "hole_density_of_states_mass_mₑ": 7.9, "effective_density_of_valence_states_at_300_K_per_cm3": 5.6e+20, "valence_top_at": "Γ", "distance_to_the_next_valence_band_eV": 0.0}, "structure": {"cell": {"a": 7.334, "b": 7.836, "c": 11.099, "alpha": 76.77, "beta": 83.79, "gamma": 78.89}, "sites": [["C", "2i", 0.0053, 0.1278, 0.177], ["C", "2i", 0.0884, 0.0305, 0.8247], ["C", "2i", 0.1225, 0.6924, 0.8468], ["C", "2i", 0.2247, 0.9078, 0.5699], ["C", "2i", 0.2757, 0.0418, 0.7538], ["C", "2i", 0.2948, 0.0507, 0.6148], ["C", "2i", 0.3073, 0.6714, 0.7713], ["C", "2i", 0.3109, 0.7172, 0.63], ["H", "2i", -0.0067, 0.1523, 0.7869], ["H", "2i", 0.071, 0.1062, 0.264], ["H", "2i", 0.0738, 0.9261, 0.5838], ["H", "2i", 0.1193, 0.1321, 0.1048], ["H", "2i", 0.1058, 0.0353, 0.9204], ["H", "2i", 0.1467, 0.6462, 0.9448], ["H", "2i", 0.2369, 0.6251, 0.6022], ["H", "2i", 0.2557, 0.9255, 0.4697], ["H", "2i", 0.3337, 0.1505, 0.7724], ["H", "2i", 0.3853, 0.5377, 0.8015], ["H", "2i", 0.4397, 0.0579, 0.5824], ["H", "2i", 0.4555, 0.6856, 0.5941], ["Se", "2i", 0.4648, 0.8269, 0.8151], ["Br", "2i", 0.0169, 0.4867, 0.1829], ["Br", "2i", 0.164, 0.2866, 0.5284], ["Br", "2i", 0.3533, 0.709, 0.2929], ["Br", "2i", 0.4091, 0.7742, 0.0477]], "relaxed_in": "r²SCAN+rVV10", "starting_structure": "a measured one from the Crystallography Open Database"}, "ground_state": {"method": "r²SCAN+rVV10", "program": "dft", "energy_above_hull_meV_per_atom": 71, "magnetic_order": "none"}, "notes_on_the_results": {"on_the_method": {"known_error": "We have no test on crystals of molecules or on bands as narrow as its holes', whose masses depend strongly on the functional, and whose real carriers often hop as small polarons."}}, "run_times": {"this_property": ["r²SCAN+rVV10 single point with band energies, 5 runs (50 atoms, 18 k-points): from 9 s (bands at 51 k-points) to 34 s (bands at 320 k-points) on 16 vCPUs (AMD EPYC), summing to 2.2 min.", "BoltzTraP2, band interpolation and Boltzmann transport (50 atoms, 9 bands, 557 irreducible k-points): 5 s on 4 vCPUs (Intel Xeon).", "Together these used 36 vCPU-minutes."]}}